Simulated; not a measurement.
{"formula": "C12H12GdNaO12", "space_group": "C222_1", "property": "Mössbauer parameters", "of": {"nucleus": "155Gd"}, "method": {"name": "r²SCAN+rVV10", "program": "dft", "known_error": "In our tests its isomer shifts missed 17 measured ones by 0.02 mm/s on average, of a range of 0.7."}, "notes": ["The parameters are for atoms at rest. Velocities are for the γ ray of 86.5 keV. The coupling is eQVzz, for the ground level's tabulated quadrupole moment Q of +1270 mb (Stone, IAEA, INDC(NDS)-0833, 2021).", "The isomer shift is against a source in SmPd₃, from the density at the nucleus by a straight line that is fitted to the measured shifts of 17 sites. Thirteen of those sites are in closely related silicides, and none is in an oxide. In our tests on three metals, Vzz was 0.4 to 1.6 times the measured one.", "Spin–orbit coupling is left out, which can move the gradients at and beside Gd. In our tests it moved some heavy elements' by next to nothing, and Bi's in Bi₂Se₃ by over half.", "The gradients are those of the magnetic state, whose order, uneven filling of the orbitals or slight distortion can give a site a gradient or an asymmetry that the structure's symmetry forbids.", "Where the asymmetry is near 1, the signs and Vzz's axis say little.", "The remaining notes are on the crystal's structure and ground state.", "The gap in r²SCAN+rVV10 is typically 20 to 30% too narrow, by our tests.", "r²SCAN+rVV10 can choose the wrong magnetic order, or give one to a crystal that really has none."], "caution": "The crystal's structure or ground state is in some doubt; see the notes after the results.", "values": {"sites": {"Gd": {"isomer_shift_mm_per_s": 0.56, "quadrupole_coupling_mm_per_s": -3.23, "Vzz_1e21_V_per_m2": -7.33, "asymmetry": 0.85, "Vzz_axis": "along b"}}}, "structure": {"cell": {"a": 6.807, "b": 30.394, "c": 7.455}, "sites": [["Na", "4b", 0, 0.1405, 0.25], ["Gd", "4b", 0, 0.6949, 0.25], ["H", "8c", 0.1192, 0.104, 0.5963], ["H", "8c", 0.1121, 0.3488, 0.3784], ["H", "8c", 0.1083, 0.0992, 0.9116], ["H", "8c", 0.2225, 0.2899, 0.2281], ["H", "8c", 0.1858, 0.0502, 0.2387], ["H", "8c", 0.1858, 0.0316, 0.7648], ["C", "4b", 0, 0.4144, 0.25], ["C", "4b", 0, 0.4634, 0.25], ["C", "4b", 0, 0.5548, 0.25], ["C", "4b", 0, 0.6036, 0.25], ["C", "8c", 0.0915, 0.2857, 0.3114], ["C", "8c", 0.106, 0.2425, 0.4129], ["C", "8c", 0.1773, 0.4865, 0.2581], ["C", "8c", 0.1778, 0.468, 0.7434], ["O", "8c", 0.0093, 0.1009, 0.5149], ["O", "8c", 0.0403, 0.2416, 0.5693], ["O", "8c", 0.0789, 0.3202, 0.4394], ["O", "8c", 0.1596, 0.3942, 0.2816], ["O", "8c", 0.1616, 0.3755, 0.7506], ["O", "8c", 0.1795, 0.2098, 0.3331]], "relaxed_in": "r²SCAN+rVV10", "starting_structure": "a measured one from the Crystallography Open Database"}, "ground_state": {"method": "r²SCAN+rVV10", "program": "dft", "energy_above_hull_meV_per_atom": 136, "magnetic_order": "ferromagnetic", "kind_of_order_is_decided_in_this_method": false}, "notes_on_the_results": {"notes": ["No hyperfine field is given, since in our tests at Eu and Gd its contact part was 3 to 8 times the whole measured field.", "The remaining notes are on the crystal's structure and ground state.", "The magnetic order is undecided, since the lowest states are too close to rank with confidence."]}, "run_times": {"this_property": ["r²SCAN+rVV10 single point with electric field gradients (76 atoms, 48 k-points, spin-polarised): 4.3 min on 16 vCPUs (AMD EPYC)."]}}